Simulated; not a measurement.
{"formula": "SrAuF6", "space_group": "P-1", "property": "effective masses", "method": {"name": "r²SCAN without spin–orbit coupling or phonons, as the bare bands' conductivity masses, averaged over each edge's carriers at 300 K", "program": "The DFT code and BoltzTraP2 26.3.1", "known_error": "We have no test on magnets or on bands as narrow as its electrons' and holes', whose masses depend strongly on the functional, and whose real carriers often hop as small polarons."}, "notes": ["A carrier's mass is the harmonic mean over directions.", "The distance to the next band is the least at one k-point, among the states within 0.1 eV of the edge.", "Spin–orbit coupling on its heavy atoms can change the masses markedly.", "The moments are held in their order, which a real crystal may have lost at 300 K. Another order, even of nearly the same energy, can halve or double a heavy mass.", "Values are capped at 50 mₑ. A heavier mass is only rough, and the interpolation's noise can make it far too light.", "The remaining notes are on the crystal's structure and ground state.", "r²SCAN can choose the wrong magnetic order, or give one to a crystal that really has none."], "caution": "Some of these results are doubtful; see the notes after them.", "structure": {"cell": {"a": 4.472, "b": 4.907, "c": 6.113, "alpha": 99.79, "beta": 126.64, "gamma": 83.08}, "sites": [["Sr", "1a", 0, 0, 0], ["Au", "1g", 0, 0.5, 0.5], ["F", "2i", 0.1182, 0.5643, 0.2559], ["F", "2i", 0.2822, 0.1548, 0.5415], ["F", "2i", 0.4178, 0.7561, 0.8646]], "relaxed_in": "r²SCAN", "starting_structure": "a calculated one from the Open Quantum Materials Database"}, "values": {"electron_mass_mₑ": 25, "electron_masses_by_direction_mₑ": {"at 6° from [011]": 16, "at 12° from [01−1]": 36, "at 6° from the normal to the bc plane": 39}, "electron_density_of_states_mass_mₑ": 21, "effective_density_of_conduction_states_at_300_K_per_cm3": 2.5e+21, "distance_to_the_next_conduction_band_of_its_spin_eV": 0.13, "hole_mass_mₑ": 12, "hole_masses_by_direction_mₑ": {"at 4° from [111]": 5.0, "at 7° from [11−1]": 28, "at 26° from [1−10]": "over 50"}, "hole_density_of_states_mass_mₑ": 17, "effective_density_of_valence_states_at_300_K_per_cm3": 1.7e+21, "distance_to_the_next_valence_band_of_its_spin_eV": 1.18}, "ground_state": {"method": "r²SCAN", "program": "dft", "energy_above_hull_meV_per_atom": 26, "magnetic_order": "antiferromagnetic"}, "notes_on_the_results": {"notes": ["Holes: 5.03 mₑ at 4° from [111], 27.9 at 7° from [11−1] and 130 at 26° from [1−10], with a harmonic mean of 12.4. Their density-of-states mass, with all bands and valleys, is 16.9 mₑ. At the edge's own wavevector, the next band of its spin lies 1.29 eV lower. Among the states within 0.1 eV of the edge, that vertical distance falls to about 1.18 eV.", "The gap of these bands, 1.21 eV, is well under HSE06's, 2.58, so their edges may be other states than the real ones, or have other shapes.", "The magnetic cell is twice as large as the crystal's primitive cell. That folds the bands, so the next band can be the same one, brought from another wavevector.", "The remaining notes are on the crystal's structure and ground state.", "The crystal's relaxation moved far from the starting structure.", "Without a U, the gap in r²SCAN of a compound with moments on an open d shell can be several times too narrow."]}, "run_times": {"this_property": ["r²SCAN single point with band energies, 5 runs (16 atoms, 192 k-points, spin-polarised): from 20 s (bands at 1 k-point) to 71 s (bands at 320 k-points) on 16 vCPUs (AMD EPYC), summing to 3.6 min.", "BoltzTraP2, band interpolation and Boltzmann transport (16 atoms, 8 bands, 401 irreducible k-points): 7 s on 4 vCPUs (AMD EPYC).", "Together these used 58 vCPU-minutes."]}}